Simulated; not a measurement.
{"formula": "Na3Sr3AlP4", "space_group": "P6_3mc", "property": "band gap", "method": {"name": "HSE06, without phonons or spin–orbit coupling, but for the values that name the coupling", "program": "dft", "known_error": "In our tests on 150 semiconductors to which it gave 1 to 4 eV, HSE06 missed the measured gap by 0.3 eV on average, and was up to about 1 eV too narrow in ionic ones."}, "structure": {"cell": {"a": 9.349, "c": 7.361}, "sites": [["Na", "6c", 0.1335, 0.8665, 0], ["Sr", "6c", 0.4757, 0.5243, 0.3325], ["Al", "2b", "1/3", "2/3", 0.7105], ["P", "2b", "1/3", "2/3", 0.0441], ["P", "6c", 0.1913, 0.8087, 0.6144]], "relaxed_in": "r²SCAN+rVV10", "starting_structure": "a calculated one from the Materials Project"}, "values": {"band_gap_eV": 1.79, "gap_type": "direct", "valence_top_at": "Γ", "conduction_bottom_at": "Γ", "least_direct_gap_eV": 1.79, "band_gap_with_spin_orbit_eV": 1.79}, "ground_state": {"method": "r²SCAN+rVV10", "program": "dft", "energy_above_hull_meV_per_atom": 0, "band_gap_eV": 1.4, "magnetic_order": "none"}, "notes_on_the_results": {"notes": ["Spin–orbit coupling doesn't change the gap in r²SCAN on this structure, and so is taken not to change HSE06's."]}, "run_times": {"this_property": ["HSE06 single point with band energies (22 atoms, 36 k-points, bands at 2 k-points): 84 s on 32 vCPUs (Intel Xeon).", "r²SCAN single point, 2 runs (22 atoms): 11 s (3×3×3 k-mesh) and 34 s (80 k-points) on 4 vCPUs.", "r²SCAN single point with band energies (22 atoms, 3×3×3 k-mesh, bands at 40 k-points): 11 s on 16 vCPUs (AMD EPYC).", "r²SCAN single point with band energies (22 atoms, 3×3×3 k-mesh, bands at 3 k-points): 31 s on 4 vCPUs (Intel Xeon).", "r²SCAN+SOC single point with band energies (22 atoms, 3×3×3 k-mesh, with a search for the band edges over many further k-points): 46 s on 16 vCPUs (AMD EPYC).", "Together these used 65 vCPU-minutes.", "Of these, the runs added for a study of the band edges with spin–orbit coupling (methods run: r²SCAN, r²SCAN+SOC) used 20 vCPU-minutes.", "A calculation may also rest on runs that weren't added for it."]}}